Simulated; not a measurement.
{"what": "One Ar atom of 25 eV hits Si₀.₅Ge₀.₅(100)-(2×1), with one H on each dimer atom, after adding 2.4 HCl per nm², along the normal, as an ion from a plasma would", "aimed_at": "point 1 of an evenly scattered sequence", "series": "Other records change one of the energy, the projectile, the angle, the aim and the surface.", "method": "Born–Oppenheimer dynamics on r²SCAN forces from plane-wave PAW DFT in VASP, at a cutoff of 400 eV, with the PAW files Si_GW, Ge_d, H_GW, Cl_h and Ar_GW, the Γ point, Gaussian smearing of 0.08 eV and no dipole correction. Our script moved the atoms by velocity Verlet, with a varying time step. The slab was relaxed in r²SCAN, to forces of 0.03 eV/Å, and starts at rest, with no thermal or zero-point motion. The Ar arrives as a neutral atom with 25 eV far from the surface, and stands for an ion that has been neutralised on its way in. The atoms at the slab's back are on weak springs, with friction and a mass of at least 16 daltons, so that they take up the shock as a deep solid would. Atoms over 6.3 Å to the side of the first contact have a weaker friction, which takes up what would have spread sideways, unless the projectile has touched them or they're off their sites. Spin-polarised states are tried as atoms come loose. They're also tried every 70 steps while a bond is broken. From 109 fs on, up to 32 more trials come every four steps while a recoil of B, C, N, O, S, Se, Mo or W that has been torn from its bonds has no moment, or has come back with a high spin (when a lower one is tried), and up to 20 of them every ten steps while a bond is broken and there's no spin. A torn recoil counts as loose. If a trial's state is lower, and the atom or group that gains the moment is loose, that gets the difference back as motion, having been pulled back by too high a state. Otherwise the difference is lost. Whatever comes clear of the slab is taken out of the cell, and its energy is corrected for the rest of its way by calculating it and the slab apart. The run ends 60 fs after the last atom had 1 eV or was on its way out, or at a limit of time or steps. It goes on for up to 510 fs after the hardest collision while a halogen, or a projectile heavier than He, is driven in and most of the energy is potential, since it may then rebound. If a bond has changed, an atom other than H is over 2 Å from its place, or the slab has gained or lost an atom, it's then relaxed with its back held, which is a sudden quench.", "surface": "The slab was cut from the bulk crystal, with 7 atomic layers and an H-capped back. The lowest 2 layers and their H are held. The alloy is one random arrangement, with each layer half Ge and every dimer Si–Ge, whereas Ge gathers at a real face. The modified layer is the lowest of 4,885 structures that a search on learned potentials tried, of which r²SCAN+rVV10 in our DFT code relaxed and ranked the best. It needn't be the form that a plasma leaves. For this impact it was repeated sideways, to 2 times the area. The cell is Ge₅₆Si₅₆Cl₆H₅₄, over 245 Å², and 12.4 Å thick. Here only 64 atoms count as its back, and the rest are free. Before the impact, as judged by distance, 6 of the cell's 6 Cl atoms are already bonded to the host (as 2 SiCl₃).", "known_errors": "This is one trajectory, and no yield or mean. The first collision changes smoothly with the aim and the energy, but what leaves and what damage stays can change wholly with a shift of a few tenths of an Å, as a real surface's vibrations would bring. The surface is undamaged, where one under a plasma is soon disordered. The electrons stay in their ground state, so an ion's neutralisation energy and any heating of the electrons are left out. Along the part of its path that lies no more than 1 Å outside the slab, Lindhard and Scharff's formula puts the projectile's loss to them at 1.7 eV (7% of its energy), which is only a rough guide for so slow an atom. The usual cells' sizes and frictions were tested with the learned potential NEP89 and a ZBL repulsion, on 780 impacts of Ar at 25 to 75 eV on 13 surfaces, against cells of about 800 to 1,500 atoms, which for the amorphous ones were wider but no deeper. The projectile's fate was the same in 97%, and the energy that it kept differed by a mean 0.4% of the impact's. Where either cell lost an atom off its top, both lost as many in about 70%. The counts of broken bonds differed by 28% of their mean. This sort of impact hasn't been checked against measurements.", "doubts": ["Some of these results are doubtful; see the notes after them."], "depths": "Depths count down from the host's top, which is the highest atom of its own elements in the slab at rest, outside any loose molecule, and are negative above that. Bonds are judged by distance.", "first_atoms_near_the_line_of_flight_in_r²SCAN": [{"atom": "H", "depth_Å": 0.85, "off_the_line_by_Å": 1.06, "bonded_to": "1 Si", "its_shortest_bond_Å": 1.49, "Bader_charge_e": -0.62}, {"atom": "Si", "depth_Å": 2.26, "off_the_line_by_Å": 0.61, "bonded_to": "1 Ge, 2 Si and 1 H", "its_shortest_bond_Å": 1.49, "Bader_charge_e": 0.79}, {"atom": "Ge", "depth_Å": 2.2, "off_the_line_by_Å": 1.96, "bonded_to": "1 Ge, 2 Si and 1 H", "its_shortest_bond_Å": 1.54, "Bader_charge_e": 0.11}, {"atom": "Ge", "depth_Å": 4.87, "off_the_line_by_Å": 1.91, "bonded_to": "2 Ge and 2 Si", "its_shortest_bond_Å": 2.37, "Bader_charge_e": -0.21}], "outcome_in_r²SCAN": "The Ar is reflected, and keeps 1.26 eV (5.0% of its energy). Nothing else leaves within 422 fs. Once relaxed, atoms of the slab that have moved by over 1 Å: 2 H (the deepest began 0.9 Å beneath the host's top), of which 1 took a like atom's place. The furthest move is 3.37 Å. Bonds between its remaining atoms that are broken: 1 Si–Si and 1 Ge–H. New ones: 2 Si–H (1.50 to 1.60 Å).", "the_trajectory_in_r²SCAN": {"fs": 422, "steps": 400, "the_projectile's_greatest_depth_Å": 1.84, "its_closest_approaches_Å": {"Ge": 2.13, "H": 1.89, "Si": 1.63}, "falls_to_a_lower_electronic_state": ["0.28 eV at 72 fs", "0.05 eV at 200 fs", "0.01 eV at 229 fs", "0.01 eV at 300 fs"], "what_came_clear": [{"what": "Ar", "through": "the top", "clear_after_fs": 287, "kinetic_energy_far_away_eV": 1.26, "degrees_from_the_normal": 27, "turned_by_degrees": 153, "cost_of_the_rest_of_its_way_when_taken_out_eV": 0.01}], "greatest_kinetic_energy_of_one_of_the_slab's_atoms_eV": {"Si": {"in_the_trajectory": 9.71, "from_a_head-on_collision_of_two_free_atoms": 24.24}, "Ge": {"in_the_trajectory": 3.22, "from_a_head-on_collision_of_two_free_atoms": 22.89}, "H": {"in_the_trajectory": 2.17, "from_a_head-on_collision_of_two_free_atoms": 2.4}, "Cl": {"in_the_trajectory": 0.06, "from_a_head-on_collision_of_two_free_atoms": 24.91}}, "where_the_energy_is_at_the_end_eV": {"the_motion_of_all_that_left": 1.26, "the_motion_of_all_that_stayed": 6.61, "potential_energy": 11.97, "taken_up_by_friction": 4.74, "lost_in_changes_of_electronic_state": 0.34, "lost_by_the_total's_error": 0.08}, "some_steps": {"columns": ["fs", "the projectile's depth, Å", "its kinetic energy, eV", "its nearest atom, Å", "the slab's kinetic energy, eV", "the potential energy, eV"], "rows": [[1.2, -2.66, 25.02, "H 3.67", 0.0, -0.02], [7.1, -2.01, 25.02, "H 3.06", 0.0, -0.01], [13.0, -1.36, 24.93, "H 2.47", 0.0, 0.08], [18.9, -0.72, 24.28, "H 2.00", 0.06, 0.69], [24.9, -0.08, 22.13, "H 1.95", 0.79, 2.12], [31.4, 0.56, 18.14, "Si 1.90", 1.12, 5.76], [38.6, 1.14, 8.04, "Si 1.63", 4.93, 12.08], [39.8, 1.2, 6.62, "Si 1.65", 6.33, 12.09], [79.6, 1.84, 1.17, "H 2.53", 9.02, 14.55], [143.2, 1.03, 1.06, "H 2.67", 7.49, 15.78], [219.6, -0.62, 1.26, "H 3.16", 8.01, 13.99], [270.7, -1.75, 1.27, "H 3.16", 8.31, 13.04], [311.4, null, null, null, 8.98, 11.73], [393.2, null, null, null, 6.84, 12.26]]}}, "the_hardest_collision": {"about": "The step with the greatest force on the projectile, before anything had left. Its potential energy counts from the slab at rest and the projectile far away, and is a single point in each method on r²SCAN's structures. ", "fs": 38.6, "depth_Å": 1.14, "nearest_atom": "Si", "distance_Å": 1.63, "r²SCAN_force_eV_per_Å": 25.3, "the_projectile's_kinetic_energy_eV": 8.04, "potential_energy_eV": {"r²SCAN": 12.08, "r²SCAN+rVV10": 11.92, "PBEsol": 11.31, "RPBE": 12.54}, "the_methods'_spread": "1.23 eV, which is 5% of the impact's energy"}, "afterwards": {"about": "The slab was relaxed in r²SCAN to forces of 0.04 eV/Å, which can leave a few tenths of an eV of strain. The lasting energy is that of this slab, and of each atom or group that was taken out, relaxed and at rest, over the untouched slab's and the free projectile's. The other methods' are single points on r²SCAN's structures. One k-point couples the damage to its periodic images, so each method's value includes +0.03 eV, by which a shifted 2×2 mesh changes r²SCAN's on the same structures.", "lasting_energy_eV (negative is downhill)": {"r²SCAN": 1.52, "r²SCAN+rVV10": 1.52, "PBEsol": 1.37, "RPBE": 1.38}, "methods_on_its_sign": "they agree", "starting_places_with_no_like_atom_within_1_Å": "1 H", "the_furthest_moves_of_over_1_Å": ["H from 1.98 -1.48 -0.75 to -0.59 0.70 -0.75", "H from -0.49 0.94 -0.85 to -0.02 1.73 -2.64"]}, "starting_structure": {"about": "36 atoms at and beneath the first contact, relaxed in r²SCAN. All places are in Cartesian Å, with x and y from the aim, and z from the host's top. The line of flight crosses x = y = 0 at z = 3.08.", "cell": [[11.067, 11.067, 0.0], [-11.067, 11.067, 0.0], [0.0, 0.0, 26.4]], "r²SCAN_gap_on_these_k-points_eV": 1.6, "atoms": ["Cl 0.29 3.39 1.09", "Cl 3.01 1.85 0.01", "Si 2.00 3.64 0.00", "H 1.98 -1.48 -0.75", "H -0.55 -4.69 -0.80", "H -0.49 0.94 -0.85", "H -3.83 4.51 -0.87", "H -4.24 -0.88 -1.14", "H -2.54 -2.67 -1.23", "H -2.16 2.76 -1.41", "H 3.88 -3.32 -1.42", "Ge -3.16 3.76 -2.02", "Ge -3.39 -1.73 -2.10", "Ge 1.57 -1.17 -2.20", "Si -0.15 -4.97 -2.21", "Ge 1.53 4.30 -2.22", "Si -0.16 0.59 -2.26", "H -5.51 1.65 -2.38", "H 5.55 1.65 -2.38", "H 4.21 0.43 -2.55", "Ge -4.71 2.49 -3.36", "Ge 0.71 -3.10 -3.40", "Si -1.97 -0.36 -3.42", "Si -4.82 -3.08 -3.47", "Si 0.70 2.42 -3.51", "Si 3.38 -0.33 -3.50", "Ge -1.94 5.21 -3.50", "Ge -3.36 1.05 -4.77", "Si 4.85 -1.70 -4.78", "Si 2.14 1.12 -4.86", "Ge -0.72 -1.77 -4.87", "Ge 2.12 -4.45 -4.88", "Si -0.65 3.76 -4.92", "Si 0.73 -0.31 -6.15", "Si -2.03 2.43 -6.21", "Ge -2.09 -3.15 -6.30"]}, "notes_on_the_results": {"doubts": ["The run reached its limit of steps at 422 fs, so more might yet have happened."]}, "run_times": ["r²SCAN relaxation in VASP (172 atoms): 1,527 s on 32 vCPUs (AMD EPYC).", "single points of a free atom or molecule in VASP, in several spin states (r²SCAN) (1 atoms): 32 s on 16 vCPUs (AMD EPYC).", "a leg of a r²SCAN trajectory in VASP, 15 runs (173 atoms): 5,321 to 8,005 s each on 32 vCPUs (AMD EPYC, Intel Xeon).", "single points in VASP (r²SCAN, r²SCAN+rVV10, PBEsol, RPBE), 3 runs (172 to 173 atoms): 602 to 727 s each on 32 vCPUs (AMD EPYC, Intel Xeon).", "single points of a free atom or molecule in VASP, in several spin states (r²SCAN, r²SCAN+rVV10, PBEsol, RPBE) (1 atoms): 54 s on 16 vCPUs (AMD EPYC).", "r²SCAN relaxation in VASP, after an impact (172 atoms): 5,566 s on 32 vCPUs (AMD EPYC).", "single point in VASP (r²SCAN), 2 runs (172 atoms): 875 to 1,036 s each on 32 vCPUs (AMD EPYC, Intel Xeon).", "r²SCAN single point in VASP, with Bader's charges by critic2 (172 atoms): 504 s on 32 vCPUs (AMD EPYC)."]}